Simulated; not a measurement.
{"conductor": "Mo3Si (A15)", "space_group": "Pm-3n (223)", "shape": "a free-standing wire along [100]", "atoms_in_the_bare_cut's_repeat": "Mo6Si2", "nominal_diameter_nm_at_r²SCAN's_lattice": 0.55, "series": ["The wires of Mo3Si (A15) along [100]"], "about": "The ballistic conductance counts the channels that are open along the current, with the atoms at rest. It's the most that this perfect periodic structure could pass, with ideal contacts, and isn't a resistivity: a real line conducts far less once it's longer than a mean free path, and roughness can scatter its surface's states most.", "method": "Plane-wave PAW DFT in VASP, in r²SCAN, PBEsol and RPBE, at 450 eV, with the datasets Si and Mo_pv, about 11 Å of vacuum and no dipole correction. The structure is r²SCAN's, and in PBEsol and RPBE it's scaled evenly to that method's own bulk volume, without being relaxed again. The self-consistent run, which gives the work function, has a Gaussian smearing of 0.06 eV, and k-points that span 60 Å or more. In its fixed potential we took the bands and their slopes at 49 k-points in r²SCAN, on a mesh that is 4 times as fine near the Fermi level. Our own script then continued each level linearly across its cell of that mesh, found the chemical potential at 300 K, and averaged the number of open channels over the electrons' energies. The bulk's values are calculated likewise, along the same direction. The nominal diameter and cross-section are those of a cylinder that holds the conductor's atoms at the bulk's mean volume for an atom. The excess energy is at 0 K, over as much of the bulk crystal as its atoms make. 1 fΩ m² is 10⁻¹⁵ Ω m², and one quantum is 77.5 µS.", "structure_found_by": "Of the round cuts of about this diameter through the crystal, we took the one that breaks the fewest bonds for its girth and keeps near the formula, by a count of bonds and not by DFT. It keeps r²SCAN's bulk lattice along its axis, in the shortest repeat. PBEsol relaxed all its atoms, both as cut and from a shaken start with no symmetry. The shaken one ended no lower, to within 5 meV, so r²SCAN then relaxed the other. Longer repeats and other packings weren't searched, so it needn't be the lowest form, and a real wire might reconstruct or break up. r²SCAN's relaxation has 0.1 eV of smearing, and k-points that span 80 Å or more. With those it also tried a start with parallel moments and one with mixed signs. The cell is 0.185 eV lower with moments, so it was relaxed again with them, and the other methods start from those. Each method's final run also started from larger moments, whose state is taken, with no further relaxation, if it's over 3 meV lower. r²SCAN was also searched again with its final run's settings, from parallel and mixed moments, and the lowest settled state is taken if it's over 3 meV lower, in that method alone and with no further relaxation. Another magnetic order may be lower still.", "tests": "Our sums gave free electrons' exact conductance within 1% in one, two and three dimensions, but they can miscount at a node or a small gap, usually upwards, unless the mesh there is very fine. Several metals' bulk conductances are within about 1% of those that a second code, our DFT code, gave by another method, and CoSi's and CuAl2's within 3%. A finer mesh moved most tested bulks' by at most about 1%. In six wires, of Cu, Ru, Mo, NiAl, CoSi and NbAs, a cutoff of 600 eV, 5 Å more vacuum or denser k-points in the self-consistent run moved r²SCAN's conductance by at most 1.3%, its excess energy by 0.2% and its work function by 0.09 eV (2%). Two other settings matter more. ", "lab_check": "The conductance hasn't been checked against measurements. The work functions missed our check, on 24 clean faces of ten elements, in films of 1.5 nm or more, against Derry, Kern and Worth's recommended values (as arXiv:1902.07811 quotes them). On average r²SCAN's were 0.28 eV (5.9%) off, PBEsol's 0.20 eV (4.2%) and RPBE's 0.41 eV (8.7%), mostly too low, where our mark was 5%. Their changes between faces were 38 to 43% off, against a mark of 35%, though about 89% had the right sign.", "doubts": ["Some of these results are doubtful; see the notes after them."], "results": {"r²SCAN": {"ballistic_conductance_along": {"[100]": {"in_quanta_of_2e2_over_h": 1.65, "per_area_of_the_cross_section_per_fOhm_m2": 0.535, "the_bulk's_per_fOhm_m2": 0.826, "over_the_bulk's": 0.648, "quanta_with_the_chemical_potential_shifted_by_eV": {"-0.2": 2.76, "-0.1": 2.46, "+0.1": 1.29, "+0.2": 2.23}, "percent_in_the_up_spin": 40, "conductivity_over_the_bulk's_if_all_states_had_one_lifetime": 0.644}}, "density_of_states_at_the_chemical_potential_per_eV_and_atom_of_the_conductor": 0.458, "the_bulk's_density_of_states": 0.44, "work_function_eV": 4.36, "excess_energy_eV_per_atom": 1.9, "excess_energy_per_nominal_surface_J_m2": 2.87, "moments_in_the_atoms'_spheres_muB": {"least": -0.21, "most": 0.83, "sum": 1.44}}, "PBEsol": {"lengths_scaled_by": 0.9942, "ballistic_conductance_along": {"[100]": {"in_quanta_of_2e2_over_h": 2.03, "per_area_of_the_cross_section_per_fOhm_m2": 0.667, "the_bulk's_per_fOhm_m2": 0.81, "over_the_bulk's": 0.823, "quanta_with_the_chemical_potential_shifted_by_eV": {"-0.2": 4.05, "-0.1": 2.31, "+0.1": 3.17, "+0.2": 2.34}, "percent_in_the_up_spin": 49, "conductivity_over_the_bulk's_if_all_states_had_one_lifetime": 0.707}}, "density_of_states_at_the_chemical_potential_per_eV_and_atom_of_the_conductor": 0.745, "the_bulk's_density_of_states": 0.448, "work_function_eV": 4.29, "excess_energy_eV_per_atom": 2.013, "excess_energy_per_nominal_surface_J_m2": 3.08, "moments_in_the_atoms'_spheres_muB": {"least": 0.0, "most": 0.5, "sum": 1.18}}, "RPBE": {"lengths_scaled_by": 1.0074, "ballistic_conductance_along": {"[100]": {"in_quanta_of_2e2_over_h": 2.06, "per_area_of_the_cross_section_per_fOhm_m2": 0.659, "the_bulk's_per_fOhm_m2": 0.804, "over_the_bulk's": 0.82, "quanta_with_the_chemical_potential_shifted_by_eV": {"-0.2": 3.73, "-0.1": 2.53, "+0.1": 2.27, "+0.2": 2.82}, "percent_in_the_up_spin": 48, "conductivity_over_the_bulk's_if_all_states_had_one_lifetime": 0.749}}, "density_of_states_at_the_chemical_potential_per_eV_and_atom_of_the_conductor": 0.586, "the_bulk's_density_of_states": 0.475, "work_function_eV": 4.1, "excess_energy_eV_per_atom": 1.674, "excess_energy_per_nominal_surface_J_m2": 2.49, "moments_in_the_atoms'_spheres_muB": {"least": -0.08, "most": 0.63, "sum": 1.34}}, "PBEsol+SOC": {"no_result": "It's magnetic in PBEsol, and we added spin–orbit coupling only where there are no moments."}}, "agreement_on_the_conductance_per_area": {"[100]": {"range_across_methods_as_percent_of_their_mean": 21, "it_is": "below the bulk's in every method"}}, "inside_the_wire": {"about": "In r²SCAN. The shares of the conductance along [100] weigh each state by its projections on the atoms' spheres, which favour d orbitals.", "a_bond_joins_atoms_of_the_ideal_cut_within_A": 3.28, "percent_of_the_bulk's_bonds_lost": 48, "mean_change_in_a_bond's_length_percent": -4.5, "widest_distance_across_between_nuclei_A": 4.0, "percent_of_atoms_that_lost_a_bond": 100, "percent_of_the_conductance_on_those": 100}, "structure_in_r²SCAN": {"repeat_A": [[4.8891, 0.0, 0.0]], "currents'_directions": {"[100]": [1.0, 0.0, 0.0]}, "atoms_A": [["Mo", 2.445, 3.479, 5.925], ["Mo", 0.0, 4.799, 7.244], ["Si", 0.0, 2.528, 5.905], ["Mo", 0.0, 4.857, 4.936], ["Mo", 2.445, 5.786, 5.865], ["Si", 2.445, 4.819, 8.195], ["Mo", 3.667, 2.565, 8.159], ["Mo", 1.222, 2.565, 8.159]], "their_moments_muB": [0.1, 0.1, 0.0, -0.22, -0.22, 0.0, 0.84, 0.84]}, "notes_on_the_results": {"doubts": ["It has moments in r²SCAN, unlike the bulk in these runs. r²SCAN tends to overestimate a metal's moments, so they may be too large or spurious.", "In PBEsol the conductance changes by over half within 0.1 eV of the chemical potential, so a small error in the levels would move it much."]}, "run_times": ["r²SCAN relaxation of a bulk crystal, in VASP, 2 runs (8 atoms): 49 to 105 s each on 16 vCPUs (AMD EPYC, Intel Xeon).", "r²SCAN bands of a bulk crystal, in VASP (8 atoms): 217 s on 32 vCPUs (Intel Xeon).", "PBEsol relaxation of a bulk crystal, in VASP, 2 runs (8 atoms): 30 to 57 s each on 16 vCPUs (AMD EPYC).", "PBEsol bands of a bulk crystal, in VASP (8 atoms): 180 s on 32 vCPUs (AMD EPYC).", "RPBE relaxation of a bulk crystal, in VASP, 2 runs (8 atoms): 27 to 67 s each on 16 vCPUs (AMD EPYC).", "RPBE bands of a bulk crystal, in VASP (8 atoms): 150 s on 32 vCPUs (AMD EPYC).", "PBEsol bands with spin–orbit coupling of a bulk crystal, in VASP (8 atoms): 660 s on 32 vCPUs (AMD EPYC).", "PBEsol relaxation of a wire, in VASP, 2 runs (8 atoms): 116 to 143 s each on 16 vCPUs (AMD EPYC, Intel Xeon).", "r²SCAN relaxation of a wire, in VASP, 2 runs (8 atoms): 309 to 806 s each on 16 vCPUs (AMD EPYC).", "r²SCAN single point of a wire, in VASP, 5 runs (8 atoms): 337 to 1,915 s each on 16 vCPUs (AMD EPYC).", "r²SCAN bands of a wire, in VASP (8 atoms): 1,505 s on 16 vCPUs (Intel Xeon).", "r²SCAN single point of a bulk crystal, in VASP (8 atoms): 167 s on 16 vCPUs (AMD EPYC).", "PBEsol bands of a wire, in VASP (8 atoms): 628 s on 16 vCPUs (AMD EPYC).", "PBEsol single point of a wire, in VASP (8 atoms): 128 s on 16 vCPUs (Intel Xeon).", "PBEsol single point of a bulk crystal, in VASP (8 atoms): 95 s on 16 vCPUs (AMD EPYC).", "RPBE bands of a wire, in VASP (8 atoms): 749 s on 16 vCPUs (Intel Xeon).", "RPBE single point of a wire, in VASP (8 atoms): 121 s on 16 vCPUs (AMD EPYC).", "RPBE single point of a bulk crystal, in VASP (8 atoms): 100 s on 16 vCPUs (AMD EPYC)."]}